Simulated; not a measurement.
{"formula": "La6Pd2N", "space_group": "P2_1/c", "property": "Bader charges", "method": {"name": "r²SCAN, with Bader's analysis of the density", "program": "our DFT code", "known_error": "In our tests on over 100 crystals, our DFT code's and VASP's mean charges of an element differed by 0.01 e in the median, and by about 0.3 e at most, in perchlorates, where our DFT code's match a calculation with all the electrons."}, "notes": ["Sites are numbered by element in the order of the structure's list, and are given only where an element's atoms differ by 0.05 e or more.", "A Bader charge is not an oxidation state: in a salt it's usually smaller, and in an alloy it also counts how the atoms share the space.", "Our own script averages the atoms' charges, and gives any maximum of the density on a bond between two like atoms of a non-metal or metalloid to those atoms.", "Electrons between the atoms, as in an electride, count as an atom's unless the density has a maximum there."], "structure": {"cell": {"a": 6.764, "b": 7.373, "c": 12.257, "beta": 122.26}, "sites": [["La", "4e", 0.113, 0.1941, 0.4419], ["La", "4e", 0.2556, 0.6657, 0.4384], ["La", "4e", 0.36, 0.0341, 0.234], ["Pd", "4e", 0.1844, 0.104, 0.7423], ["N", "2a", 0, 0, 0]], "relaxed_in": "r²SCAN", "starting_structure": "a calculated one from the Alexandria database"}, "values": {"mean_charges_e": {"La": 0.96, "Pd": -1.93, "N": -1.81}, "charges_of_unlike_sites_e": {"La1": 0.89, "La2": 1.01, "La3": 0.99}, "mean_basin_volumes_Å3": {"La": 29.2, "Pd": 33.2, "N": 15.1}, "electrons_outside_the_atoms_per_formula_unit": 0.11}, "ground_state": {"method": "r²SCAN", "program": "our DFT code", "energy_above_hull_meV_per_atom": 17, "magnetic_order": "none"}, "notes_on_the_results": {"notes": ["The density has maxima away from the nuclei, whose 0.11 electrons per formula unit belong to no atom."]}, "run_times": {"this_property": ["Our DFT code, r²SCAN single point with Bader charges (18 atoms, 180 k-points): 43 s on 16 vCPUs (Intel Xeon)."]}}